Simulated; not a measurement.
{"formula": "Mn2CoAu", "space_group": "P4/mmm", "property": "relaxed structure and formation energy", "method": {"name": "r²SCAN", "program": "our DFT code", "known_error": "On magnetic metals in our tests, it missed measured formation enthalpies by 0.08 eV per atom and volumes by 2% on average. Its competing phases and elements may have used any of our builds. Put on one zero, their energies agreed within 0.13 meV per atom in nine of ten, but about one magnetic run in fifty ended in another state."}, "notes": ["A learned potential took the relaxation's first steps, and DFT finished it. No distortion of lower symmetry was looked for, except any that an order of spins or orbitals brings, so the crystal may be unstable against one.", "The values with spin–orbit coupling rest on a further run, with no atom moved and the spins started along c. All the others leave it out. In our tests on six compounds, our DFT code and VASP differed by 0.01 eV per atom on average in the coupling's effect on the formation energy.", "The hull is built from a list of measured and predicted phases of these elements, in the same method. Most of those were relaxed by a learned potential and then loosely by DFT, which in a few left the potential's cell as it was.", "In our tests the cohesive energies of 22 transition metals missed by 0.4 eV per atom on average, and a compound carries its elements' errors in proportion.", "The states at the Fermi level are averaged over about 0.1 eV.", "The formation energy is relative to antiferromagnetic δ-Mn (lower in r²SCAN than its usual form), ferromagnetic fcc Co (lower in r²SCAN than its usual form) and fcc Au.", "Our list of phases has no other structure of this formula, so none was compared.", "r²SCAN puts the magnetic metals Cr, Fe and Co too low in energy beside many of their compounds, so one that has been made can seem unstable, most of all where that element is among its competing phases. In our tests, the formation energies of CoSb, Co₂P, Zr₂Co, HfCo₂, FeGe, FeSi and Cr₃Si lay about 0.1 to 0.2 eV per atom above measured ones, but those of Pt's alloys with Cr or Fe (CrPt₃, FePt, FePt₃ and Fe₃Pt) lay about as far below.", "r²SCAN can give a metal moments that are too large, or that the real one lacks, and can choose the wrong order.", "r²SCAN's large moments on Mn made several metals' volumes over 5% too large in our tests."], "values": {"formation_energy_eV_per_atom": -0.258, "energy_above_hull_meV_per_atom": 14, "cohesive_energy_eV_per_atom": 3.91, "band_gap_eV": 0.0, "states_at_fermi_level_per_eV_per_atom": 0.31, "unenhanced_sommerfeld_coefficient_mJ_per_K2_per_mol_of_atoms": 0.73, "density_g_per_cm3": 10.66, "volume_Å3_per_atom": 14.24, "magnetic_order": "antiferromagnetic", "kind_of_order_is_decided_in_this_method": true, "net_moment_μB_per_formula_unit": 0.0, "formation_energy_with_spin_orbit_eV_per_atom": -0.269, "band_gap_with_spin_orbit_eV": 0.0, "states_at_fermi_level_with_spin_orbit_per_eV_per_atom": 0.31, "dimensions_of_bonding": 3, "is_polar": false, "nearest_neighbours_Å": {"Mn–Co": 2.57, "Mn–Au": 2.73}, "neighbours": {"Mn": "4 Co at 2.57 Å, 5 Mn (1 at 2.68 and 4 at 3.10 Å) and 4 Au at 2.73 Å", "Co": "8 Mn at 2.57 Å and 2 Au at 2.97 Å", "Au": "8 Mn at 2.73 Å, 2 Co at 2.97 Å and 4 Au at 3.10 Å"}, "shortest_distances_of_other_pairs_Å": {"Co–Co": 3.1}, "lowest_mixture_of_other_formulas": [{"formula": "Mn2Au", "space_group": "I4/mmm", "share_of_atoms": 0.375, "formation_energy_eV_per_atom": -0.344, "structure_is_from": "the Materials Project"}, {"formula": "MnCo2", "space_group": "Cmmm", "share_of_atoms": 0.375, "formation_energy_eV_per_atom": -0.151, "structure_is_from": "our own calculations"}, {"formula": "MnAu", "space_group": "P4/mmm", "share_of_atoms": 0.25, "formation_energy_eV_per_atom": -0.345, "structure_is_from": "the Materials Project"}], "energy_above_that_mixture_meV_per_atom": 14}, "structure": {"cell": {"a": 3.096, "c": 5.945}, "sites": [["Mn", "2g", 0, 0, 0.2254], ["Co", "1c", 0.5, 0.5, 0], ["Au", "1d", 0.5, 0.5, 0.5]], "relaxed_in": "r²SCAN", "before_relaxation": {"source": "a calculated one from the Alexandria database", "space_group": "P4/mmm", "cell": {"a": 3.019, "c": 6.283}, "sites": [["Mn", "2g", 0, 0, 0.2189], ["Co", "1c", 0.5, 0.5, 0], ["Au", "1d", 0.5, 0.5, 0.5]]}}, "run_times": {"relaxation_and_ground_state": ["The learned potential PET-OMat, first guess at the structure, which DFT may not use (4 atoms): 15 s on 4 vCPUs (AMD EPYC).", "Our DFT code, r²SCAN single point, 14 runs (spin-polarised): from 9 s (4 atoms, 192 k-points) to 33 s (8 atoms, 256 k-points, light settings) on 4 vCPUs (AMD EPYC), summing to 4.2 min.", "Our DFT code, r²SCAN single point (8 atoms, 1,936 k-points, spin-polarised): 16 s on 16 vCPUs (AMD EPYC).", "Our DFT code, r²SCAN relaxation (4 atoms, 648 k-points, spin-polarised, 7 steps): 24 s on 4 vCPUs (AMD EPYC).", "Our DFT code, r²SCAN relaxation, 5 runs (spin-polarised): from 13 s (8 atoms, 324 k-points, 6 steps) to 23 s (8 atoms, 336 k-points, 6 steps) on 16 vCPUs (AMD EPYC), summing to 96 s.", "Our DFT code, r²SCAN single point with band energies (8 atoms, 1,936 k-points, bands at 196 k-points, spin-polarised): 29 s on 16 vCPUs (AMD EPYC).", "Our DFT code, r²SCAN single point with density of states (8 atoms, 200 k-points, 1,600-point k-mesh for the density of states, spin-polarised): 14 s on 16 vCPUs (AMD EPYC).", "Our DFT code, r²SCAN+SOC single point with density of states (8 atoms, 200 k-points, 1,600-point k-mesh for the density of states): 28 s on 16 vCPUs (AMD EPYC).", "Together these used 68 vCPU-minutes."]}}